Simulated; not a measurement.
{"formula": "SrCaMg2F8", "space_group": "I-4", "property": "point defect", "of": {"defect": "La on Sr's site"}, "method": {"name": "r²SCAN supercell at one k-point, searched from several starting structures in PBEsol, corrected for its size, and set against HSE06's band edges", "program": "VASP 6.6.1, with our DFT code for the band edges and the permittivity, and pydefect 0.10.1 for the correction"}, "notes": ["Charges from +1 to −1 were calculated, in a supercell of 60 atoms whose images lie 10.1 Å apart. There, at one mean-value k-point, away from Γ, VASP relaxed eight defect structures with PBEsol, and then, with r²SCAN, the best at each charge that the defect held. A relaxation stops, often at its first step in the second functional, once it is predicted to gain under 4 meV more in the first or 8 meV in the second, and that gain is counted. One that runs out of steps may have up to 50 meV left. The size correction (after Kumagai and Oba) uses a static permittivity of 10.6 to 13.9 by axis.", "The remaining notes are on the crystal's structure and ground state.", "The gap of a halide in r²SCAN is typically 25 to 35% too narrow, by our tests."], "caution": "Some of these results are doubtful; see the notes after them.", "structure": {"cell": {"a": 5.33, "c": 11.206}, "sites": [["Sr", "2a", 0, 0, 0], ["Ca", "2c", 0, 0.5, 0.25], ["Mg", "2b", 0, 0, 0.5], ["Mg", "2d", 0, 0.5, 0.75], ["F", "8g", 0.165, 0.252, 0.4089], ["F", "8g", 0.1827, 0.749, 0.8346]], "relaxed_in": "r²SCAN", "starting_structure": "a calculated one from the Alexandria database"}, "values": {"stable_charges": null, "transition_levels": null, "formation_energy_with_fermi_level_at_valence_band_top_eV": null, "formation_energy_with_fermi_level_in_mid_gap_eV": null}, "ground_state": {"method": "r²SCAN", "program": "our DFT code", "energy_above_hull_meV_per_atom": 67, "magnetic_order": "none"}, "notes_on_the_results": {"notes": ["The band edges are HSE06's, by our DFT code, 9.2 eV apart. Aligned by the mean electrostatic potential, HSE06's valence-band top lies 1.07 eV below r²SCAN's, and its conduction-band bottom 0.33 eV above r²SCAN's, whose gap is 7.75 eV with the supercell's settings. Unless it is said below, a deep level stays put while those edges move, so its depth changes by that edge's shift.", "The defect's levels aren't settled, since at a charge of +1 and −1 the whole cell rearranged. Started from the same rearrangement, the perfect supercell gains nothing that matters in PBEsol, so the rearrangement is the defect's own, and reaches too far for this cell.", "These further numbers aren't settled. States at a charge of +1 and −1 aren't counted, since the whole cell rearranged. If they are counted, then by r²SCAN's own states, at +1 and −1, (+1/−1) lies 0.59 eV below the conduction-band bottom. The formation energy in mid-gap is then −3.26 eV, under the conditions of growth that favour the defect most."], "on_the_method": {"known_error": "Twenty donors' levels were 0.15 eV from measured ones on average, but the seven deeper than 0.1 eV were 0.4 off and the worst 1.4; formation energies were 0.5 eV off for Schottky and Frenkel pairs, nearly all in halides, and a like calculation of neutral oxygen vacancies was 0.8 eV off."}}, "run_times": {"this_property": ["Our DFT code, r²SCAN single point (12 atoms, 75 k-points): 9 s on 4 vCPUs (Intel Xeon).", "Our DFT code, HSE06 single point with band energies (12 atoms, 32 k-points, bands at 1 k-point): 19 s on 16 vCPUs (AMD EPYC).", "Our DFT code, r²SCAN single point with band energies (12 atoms, 128 k-points, bands at 4 k-points): 15 s on 4 vCPUs (Intel Xeon).", "Our DFT code, r²SCAN DFPT Γ-point phonons, permittivity and Born charges with their ground state (12 atoms, 75 k-points, further k-points of its own for the field's response): 37 s on 16 vCPUs (Intel Xeon).", "pydefect, finite-size charge corrections, 9 runs: 1 to 3 s each on 4 vCPUs (AMD EPYC), summing to 19 s.", "Its runs, timed or not, include those on the perfect crystal, and any on an element, but not those behind its hull of competing phases."]}}